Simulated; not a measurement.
{"conductor": "IrAl (CsCl type)", "boundary": "Σ19 (331)[1-10] symmetric tilt boundary", "disorientation_deg": 26.5, "series": ["The resistance of grain boundaries in IrAl (CsCl type): symmetric tilt about [1-10]", "The resistance of the Σ19 (331)[1-10] symmetric tilt boundary in cubic conductors"], "method": "Landauer transmission at zero bias between two semi-infinite perfect crystals, from plane-wave PAW DFT in our DFT code, in r²SCAN, PBEsol, LAK (the meta-GGA of Lebeda, Aschebrock and Kümmel) and PBEsol+SOC (with spin–orbit coupling), all on one structure. The junction's potential comes from a slab of 143 atoms, with about 15 Å or more of each crystal, k-points that span 38 Å or more, a Gaussian smearing of 0.1 eV and no search for lower electronic states. The program then solved that slab again with Fermi–Dirac occupations at 300 K, on k-points that it chose for an error of 1% in the resistance (465 inequivalent ones in r²SCAN, where the table of runs counts the first run's). Each crystal's potential comes from a bulk run of its own. The plane waves fade out smoothly around 570 eV in r²SCAN, 330 eV in PBEsol, 570 eV in LAK and 330 eV in PBEsol+SOC. The conductance per area, G, is averaged over the electrons' energies at 300 K, with the atoms at rest, and is summed over 1,853 inequivalent k-points in r²SCAN, which the program refined. With G₁ and G₂ the perfect crystals' ballistic conductances, the specific resistance is 1/G − (1/G₁ + 1/G₂)/2, a formula that takes the arriving electrons' directions to be randomised. 1 fΩ m² is 10⁻¹⁵ Ω m².", "structure_found_by": "The clean boundary is flat, ordered and at 0 K. 2,596 trials on interatomic potentials, ranked by the learned potential PET-MAD, proposed its forms, at the crystal's own composition. r²SCAN relaxed the best in a periodic bicrystal, whose boundaries are about 13 Å apart, and this is the lowest that ended soundly, or the simplest that ties with it. It was then set between two perfect crystals at r²SCAN's lattice, which were held at the offset of that bicrystal's grains, and r²SCAN relaxed the 19 Å between them again, in a slab with about 7 Å or more of each.", "tests": "On 15 ordered grain boundaries in 11 conductors, 25 Å of each crystal in the slab changed the resistance by at most 0.5%. Relaxing a region about 10 Å thicker around each of those boundaries changed its resistance by at most 2%. As a second code, SIESTA with TBtrans repeated 200 of our smaller ordered boundaries in PBEsol, on the same structures and by the same formula. Of those, 95 had a guest, and 183 were drawn at random. It gave no result on 2 more. Our DFT code's whole resistance differed from SIESTA's by a median 1.3%, and by at most 20%.", "lab_check": "We found no usable measurement of the resistance of a boundary or fault in such a compound. On elemental metals' clean boundaries this method missed its lab check, as in earlier studies, since real polycrystals resisted up to several times as much.", "doubts": ["Some of these results are doubtful; see the notes after them."], "results": {"r²SCAN": {"specific_resistance_fOhm_m2": 8.2, "conductance_per_fOhm_m2": 0.08747, "perfect_crystal's_ballistic_conductance_per_fOhm_m2": 0.31, "percent_of_channels_reflected": 71.8, "program's_estimate_of_the_k_sum's_error_in_the_conductance_percent": 0.8}, "PBEsol": {"specific_resistance_fOhm_m2": 7.53, "conductance_per_fOhm_m2": 0.09434, "perfect_crystal's_ballistic_conductance_per_fOhm_m2": 0.326, "percent_of_channels_reflected": 71.0, "program's_estimate_of_the_k_sum's_error_in_the_conductance_percent": 0.8}, "LAK": {"specific_resistance_fOhm_m2": 9.49, "conductance_per_fOhm_m2": 0.07671, "perfect_crystal's_ballistic_conductance_per_fOhm_m2": 0.282, "percent_of_channels_reflected": 72.8, "program's_estimate_of_the_k_sum's_error_in_the_conductance_percent": 0.7}, "PBEsol+SOC": {"specific_resistance_fOhm_m2": 8.43, "conductance_per_fOhm_m2": 0.08554, "perfect_crystal's_ballistic_conductance_per_fOhm_m2": 0.306, "percent_of_channels_reflected": 72.1, "program's_estimate_of_the_k_sum's_error_in_the_conductance_percent": 0.8}}, "range_across_methods_as_percent_of_their_mean": 23.3, "resistivity_that_one_such_boundary_across_a_line_every_10_nm_would_add_uOhm_cm": {"r²SCAN": 82.0, "PBEsol": 75.3, "LAK": 94.9, "PBEsol+SOC": 84.3}, "copper_calculated_likewise": {"boundary": "Σ5 (210)[001] symmetric tilt boundary", "specific_resistance_fOhm_m2": {"r²SCAN": 0.142, "PBEsol": 0.14, "LAK": 0.146}, "this_boundary's_over_that": {"r²SCAN": 58, "PBEsol": 54, "LAK": 65}}, "the_boundary": {"about": "In r²SCAN, for the clean boundary in the periodic bicrystal. A bond joins unlike atoms within 3.24 Å. An atom is disturbed if its neighbours lie, as a root mean square, over a tenth of the shortest bond from their places in either grain.", "lattice_constants_A": [2.994, 2.994, 2.994], "energy_J_m2": 1.665, "excess_volume_A3_per_A2": 0.47, "repeat's_area_A2": 39.1, "the_boundary's_plane_is": "no mirror or glide plane", "disturbed_atoms_per_nm2": 38.4, "net_bonds_missing_per_nm2": 20.5, "shortest_distances_A": {"bicrystal": {"Al–Al": 2.63, "Al–Ir": 2.4, "Ir–Ir": 2.7}, "bulk": {"Al–Al": 2.99, "Al–Ir": 2.59, "Ir–Ir": 2.99}}}, "its_electrons": {"method": "r²SCAN", "percent_reflected_at_0.15_eV_below_the_Fermi_level_at_it_and_0.15_eV_above": [71, 72, 72], "least_and_most_Bader_charge_e": {"between_the_crystals": {"Ir": [-2.93, -1.92], "Al": [2.06, 2.33]}, "in_the_lower_crystal": {"Ir": -2.33, "Al": 2.33}}}, "structure": {"repeat_in_the_plane_A": [[4.2336, 0.0, 0.0], [2.1168, 9.2269, 0.0]], "lower_crystal": {"fills_the_heights_below_A": 3.155, "vectors_A": [[4.2336, 0.0, 0.0], [-2.1168, 9.2269, 0.0], [0.0, -2.9138, 0.6868]], "atoms_A": [["Ir", 2.198, 5.585, 4.014], ["Al", 2.198, 4.613, 6.418]]}, "atoms_between_A": [["Ir", 2.198, 8.502, 3.335], ["Al", 4.316, 7.044, 3.665], ["Ir", 2.2, 5.588, 4.006], ["Al", 4.316, 4.135, 4.355], ["Ir", 2.199, 2.675, 4.685], ["Al", 4.315, 1.225, 5.042], ["Ir", 4.315, 8.994, 5.388], ["Al", 2.199, 7.534, 5.736], ["Ir", 4.316, 6.077, 6.045], ["Al", 2.2, 4.617, 6.426], ["Ir", 4.319, 3.158, 6.728], ["Al", 2.197, 1.719, 7.11], ["Ir", 0.079, 0.273, 7.436], ["Al", 4.311, 8.027, 7.824], ["Ir", 2.194, 6.562, 8.072], ["Al", 4.324, 5.097, 8.485], ["Ir", 2.216, 3.638, 8.762], ["Al", 4.316, 2.222, 9.243], ["Ir", 2.189, 0.799, 9.516], ["Al", 2.182, 8.553, 9.812], ["Ir", 4.291, 7.039, 10.092], ["Al", 2.256, 5.536, 10.497], ["Ir", 4.353, 4.133, 10.836], ["Al", 2.189, 2.887, 11.706], ["Ir", 4.275, 1.34, 11.703], ["Al", 4.278, 9.027, 11.808], ["Ir", 2.135, 7.504, 11.962], ["Al", 5.292, 5.404, 12.835], ["Ir", 4.215, 7.504, 13.709], ["Al", 2.072, 9.027, 13.863], ["Ir", 2.076, 1.34, 13.967], ["Al", 4.161, 2.887, 13.965], ["Ir", 1.998, 4.133, 14.834], ["Al", 4.095, 5.536, 15.174], ["Ir", 2.06, 7.039, 15.578], ["Al", 4.168, 8.553, 15.858], ["Ir", 4.162, 0.799, 16.155], ["Al", 2.035, 2.222, 16.427], ["Ir", 4.135, 3.638, 16.908], ["Al", 2.026, 5.097, 17.186], ["Ir", 4.157, 6.562, 17.598], ["Al", 2.039, 8.027, 17.847], ["Ir", 2.038, 0.273, 18.234], ["Al", 4.153, 1.719, 18.561], ["Ir", 2.031, 3.158, 18.942], ["Al", 4.15, 4.617, 19.245], ["Ir", 2.034, 6.077, 19.625], ["Al", 4.152, 7.534, 19.934], ["Ir", 6.269, 8.994, 20.283], ["Al", 2.035, 1.225, 20.629], ["Ir", 4.151, 2.675, 20.985], ["Al", 2.035, 4.135, 21.315], ["Ir", 4.151, 5.588, 21.664], ["Al", 2.035, 7.044, 22.005], ["Ir", 4.152, 8.502, 22.336]], "upper_crystal": {"fills_the_heights_above_A": 22.515, "vectors_A": [[-4.2336, 0.0, 0.0], [2.1168, -9.2269, 0.0], [0.0, 2.9138, 0.6868]], "atoms_A": [["Ir", 4.152, 3.642, 16.849], ["Al", 4.152, 4.613, 19.253]]}}, "notes_on_the_results": {"doubts": ["In r²SCAN, PBEsol, LAK and PBEsol+SOC: a crystal's potential in the slab strays from its bulk's by over 0.15 eV somewhere, so the slab may be too short.", "In the transmission's longer slab r²SCAN leaves a force of 0.19 eV/Å on a relaxed atom."]}, "run_times": ["r²SCAN relaxation between two leads, in our DFT code (95 atoms): 16 s on one H200.", "r²SCAN transmission in our DFT code (143 atoms): 3,056 s on one H200.", "PBEsol transmission in our DFT code (143 atoms): 532 s on one H200.", "LAK transmission in our DFT code (143 atoms): 4,225 s on one H200.", "PBEsol+SOC transmission in our DFT code (143 atoms): 6,253 s on one H200."]}